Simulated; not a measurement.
{"property": "binding of a point defect to a dislocation", "host": "GaAs", "host_structure": "zinc-blende", "dislocation": "30° Shockley partial", "burgers_vector": "1/6⟨112⟩, 2.31 Å long", "line": "⟨110⟩", "glide_plane": "{111}", "core": "As core", "form": "glide set, with its core atoms paired along the line", "defect": "Ni in place of Ga", "series": ["Substitutes for Ga, and its vacancy, at the 30° Shockley partial (As core) in GaAs, by defect", "Ni in place of Ga at the dislocations of GaAs, by dislocation"], "definition": "The defect's energy in the perfect crystal less that at its best place found at the core, each over the same cell without it, so that a positive value means attraction. The defect is defined by the atoms added and removed, and may take any shape. The main value has the Fermi level at the middle of each method's own gap, and on each side the charge that HSE06 makes stable there, among those found. The cores' own bands keep their filling.", "cell": "A periodic cell of 576 atoms, 16.0 Å long along the line, has two straight dislocations of opposite sign, joined by a ribbon of intrinsic stacking fault. Each lies 19 Å from the nearest other, and the cell was strained to cancel its mean stress, except along the line. The two cores are chemically unlike, and can carry opposite charges, which shifts each one's electrostatic potential. One dislocation takes the defect.", "method": "Plane-wave PAW DFT in our DFT code, at 0 K, with no vibrations or spin–orbit coupling. Every run has a cutoff of 330 eV (the middle of its fade, and below the program's default for many elements), with our DFT code's larger frozen core for As, and Gaussian smearing of 0.01 eV. r²SCAN relaxed the structures, at its own lattice. The values in HSE06 and a dielectric-dependent r²SCAN hybrid (8.6% exact exchange, which is 1/ε∞ in r²SCAN) are single points on those. Each supercell's energy follows our DFT code's search for lower electronic states, magnetic ones included. The reference is a perfect supercell of 576 atoms with the same length along the line. Forces are under 0.02 eV/Å, at the k-point (¼, ¼, ¼). Charged cells have Kumagai and Oba's correction, with r²SCAN's static permittivity (a mean of 13.7), and the two cells are aligned by the potential at the atoms farthest from the cores. A charge counts only where our own test finds its carriers bound to the defect, and not spread through the cell or along a core. A carrier that only a hybrid's own relaxation would trap is missed.", "search": "At the core the learned potential PET-OMat made 67 relaxations, from unlike sites and from random leaps. At each charge of the main search another learned potential relaxed 47 starts. DFT relaxed 15 structures: the lowest of those and some sites picked for their strain or bonding, and at other charges its own lowest and some with a bond opened. The perfect crystal was searched likewise, with 4 in DFT.", "known_errors": "This kind of calculation missed its small check against measurements. In Si, r²SCAN binds neutral O 44% and neutral B 90% more strongly than measured, and neutral Au 53% more weakly, though measurements average over sites. A weaker check of sites, mostly against images of nitride alloys, passed with 9 of 10: in eight cases in GaN, AlN and diamond (four from one experiment) r²SCAN puts the solute on the observed side of the core, as its size alone would, and in GaN it picks the dislocation that gathers more Al, but not the one that gathers more Mg. Binding energies in other hosts, and the charge levels, are unchecked. In 15 repeats, a cell with 1.8 times the atoms changed r²SCAN's binding by 0.025 eV (3%) on average, and by up to 0.08 eV (20%) for a charged dopant in GaAs. In 5, a longer line changed it by 0.016 eV (1%) on average. In 29 random cases, two searches from different seeds, one twice as wide and neither with exchanges of atoms, gave main values within 0.05 eV in 25. For a vacancy and an interstitial in SiC they differed by 0.6 and 0.7 eV (19 and 66%). In 6 cases the energy at some charge differed by over 0.1 eV, so the other charges and the levels are less sure. On 67 bindings in 14 semiconductors, r²SCAN in VASP differed by 0.024 eV (2%) on average, and at most by 0.18 eV (43%), for Cu in InP. That leaves out five in which VASP ended in another spin state, and those in which it gave no value. In 58 tests of r²SCAN, PBEsol and RPBE on small cells, these settings gave forces within 0.5% of those at 600 eV with the default cores.", "doubts": ["A charged defect's binding here includes the electrostatic potential of a charged line, which depends on the distance to the other core, and in a real crystal on its screening."], "charge": {"at_the_core": -1, "in_the_perfect_crystal": -1}, "binding_energy_eV": {"r²SCAN": 0.61, "HSE06": 0.64, "dielectric-dependent r²SCAN hybrid": 0.61}, "agreement": "All find attraction. They span 0.03 eV, or 5% of their mean size.", "by_charge": {"+1": {"r²SCAN at the core": "leaves holes in a band", "r²SCAN in the perfect crystal": "leaves holes in a band"}, "0": {"r²SCAN at the core": "4 As at 2.33–2.36 Å, 1.0 μB", "r²SCAN in the perfect crystal": "4 As at 2.35 Å, 3.0 μB", "binding_eV": {"r²SCAN": 0.5, "HSE06": 0.54}}, "−1": {"r²SCAN at the core": "4 As at 2.37–2.42 Å, 2.0 μB", "r²SCAN in the perfect crystal": "4 As at 2.35–2.37 Å, 2.0 μB", "binding_eV": {"r²SCAN": 0.61, "HSE06": 0.64}}, "−2": {"r²SCAN at the core": "4 As at 2.33–2.36 Å, 1.0 μB, but not stable while the clean core is neutral, so the core itself may hold these carriers", "r²SCAN in the perfect crystal": "4 As at 2.32–2.35 Å, 1.0 μB, and metastable, as freeing carriers to a band gains 0.08 eV"}, "−3": {"r²SCAN at the core": "4 As at 2.24–2.32 Å, 0.0 μB, but not stable while the clean core is neutral, so the core itself may hold these carriers", "r²SCAN in the perfect crystal": "not calculated"}}, "charge_levels": {"about": "Transitions between the charges that count, in eV above the perfect crystal's valence edge, so with no shallow, hydrogen-like ones. HSE06 has only the charges that r²SCAN makes stable in or near its gap, at the core or in the crystal. The core's are given only within the window in which the clean core stays neutral, as judged by the clean array's bands and by opening a bond to trap two carriers.", "r²SCAN": {"crystal's_gap": 0.96, "in_the_perfect_crystal": {"0/−1": 0.29}, "window": [0.1, 0.65], "at_the_core": {"0/−1": 0.18}, "binding_eV_with_the_Fermi_level_at_the_window's_ends": [0.5, 0.61]}, "HSE06": {"crystal's_gap": 1.36, "in_the_perfect_crystal": {"0/−1": 0.11, "−1/−2": 1.26}, "window": [0.12, 0.93], "at_the_core": "none found", "binding_eV_with_the_Fermi_level_at_the_window's_ends": [0.64, 0.64]}}, "by_place": {"about": "r²SCAN's binding at each unlike place that it relaxed, with the charge 0 there and in the perfect crystal. It leaves out 2 where the defect didn't hold that charge or the other dislocation changed, which may be lower.", "columns": ["x from the core's middle (Å)", "y", "the clean site's volume (% over the crystal's)", "nearest atoms", "binding (eV)"], "rows": [[-2.2, 0.0, 8.0, "4 As at 2.33–2.36 Å, with 1 μB, for 3 in the crystal", 0.5], [1.8, -0.1, 8.4, "4 As at 2.33–2.38 Å, with 1 μB, for 3 in the crystal", 0.47], [1.0, -6.7, -2.8, "4 As at 2.30–2.35 Å", 0.09], [-8.3, -9.8, 0.0, "4 As at 2.35 Å", 0.01, "between the dislocations"]]}, "structures_in_r²SCAN": {"about": "Of the main states. Atoms are given in Å from the guest, with z along the line, and at the core y normal to {111}. The crystal's nearest neighbours are 2.45 Å apart. A Löwdin charge depends on its basis, and suits only a comparison of the two places.", "clean_core": {"period_ang": 8.02, "in_8.02_ang_of_line": {"rings_of_3_4_5_or_7_atoms": {"5": 3}, "atoms_without_their_four_usual_neighbours": {"As bonded to 1 As and 3 Ga": 2}}, "shortest_and_longest_bonds_ang": {"Ga–As": [2.4, 2.56], "As–As": [2.53, 2.53]}, "least_and_greatest_bond_angle_deg": [91, 124]}, "at_the_core": {"ang_from_the_core's_middle": 1.8, "side": "level with its middle", "clean_site's_Voronoi_volume_percent_over_the_crystal's": 8.4, "clean_site's_neighbours": {"As": 4}, "electron's_potential_energy_at_the_clean_site_over_the_far_atoms'_eV": -0.31, "nearest_atoms": "4 As at 2.37–2.42 Å", "ang_off_its_site": 0.19, "host_atoms_that_moved_over_0.3_bonds": 0, "Lowdin_charge_e": 0.77, "moment_added_to_the_cell_muB": 2.0, "guest's_Hirshfeld_moment_muB": 1.2, "charge_correction_eV": 0.05, "atoms": ["Ni 0.00 0.00 0.00", "As 1.22 -0.61 -1.94", "As -1.94 -0.79 1.13", "As 1.35 -0.68 1.86", "As -0.13 2.37 -0.48", "Ga -1.99 -3.18 0.47", "Ga -1.34 3.30 1.39", "Ga 1.43 -3.06 -1.89", "Ga 0.26 0.12 3.87", "Ga 2.15 3.36 -0.39", "Ga 1.46 -3.12 2.12", "Ga 3.61 0.14 1.85", "Ga 0.30 0.14 -4.10", "Ga 3.53 0.16 -2.14", "Ga -4.14 0.16 0.79", "As -1.95 -0.87 3.65", "As -0.87 -3.87 -1.66", "As -0.10 2.54 3.50", "Ga -1.30 3.31 -2.53"]}, "in_the_perfect_crystal": {"nearest_atoms": "4 As at 2.35–2.37 Å", "ang_off_its_site": 0.1, "host_atoms_that_moved_over_0.3_bonds": 0, "Lowdin_charge_e": 0.81, "moment_added_to_the_cell_muB": 2.0, "guest's_Hirshfeld_moment_muB": 1.25, "charge_correction_eV": 0.05, "atoms": ["Ni 0.00 0.00 0.00", "As 1.12 -0.80 1.90", "As -0.07 2.36 -0.14", "As -2.25 -0.73 -0.14", "As 1.03 -0.73 -2.01", "Ga 0.00 0.00 3.91", "Ga -1.17 3.26 1.85", "Ga 3.42 0.00 1.94", "Ga -3.47 0.01 1.85", "Ga 2.21 3.26 -0.10", "Ga 1.14 -3.23 1.94", "Ga -2.34 -3.18 -0.10", "Ga 3.36 0.01 -2.08", "Ga 1.11 -3.18 -2.08", "Ga -0.03 0.01 -4.07", "Ga -3.50 0.01 -2.08", "Ga -1.19 3.29 -2.08"]}}, "run_times": ["r²SCAN relaxation of the host alone in the dipole's cell, with a search for lower electronic states, in our DFT code (576 atoms): 48 s on one H200.", "a search of a defect's sites and shapes, with the learned potential PET-OMat, 2 runs (576 atoms): 153 to 169 s each on 16 vCPUs (AMD EPYC).", "r²SCAN relaxation of the defect in the dipole's cell, with a search for lower electronic states, in our DFT code, 15 runs (576 atoms): 95 to 176 s each on one H100.", "relaxations with a learned potential, and not DFT, 9 runs (576 atoms): 4 to 11 s each on one shared H100.", "HSE06 single point of the defect in the dipole's cell, with a search for lower electronic states, in our DFT code, 3 runs (576 atoms): 227 to 532 s each on one H100.", "HSE06 single point of the host alone in the dipole's cell, with a search for lower electronic states, in our DFT code (576 atoms): 93 s on one H100.", "r²SCAN relaxation of carriers that the clean core traps, in the dipole's cell, with a search for lower electronic states, in our DFT code (576 atoms): 52 s on one H200.", "r²SCAN relaxation of carriers that the clean core traps, in the dipole's cell, with a search for lower electronic states, in our DFT code (576 atoms): 54 s on one H100.", "HSE06 single point of carriers that the clean core traps, in the dipole's cell, with a search for lower electronic states, in our DFT code (576 atoms): 89 s on one H200.", "dielectric-dependent r²SCAN hybrid single point of the defect in the dipole's cell, with a search for lower electronic states, in our DFT code (576 atoms): 387 s on one H100.", "dielectric-dependent r²SCAN hybrid single point of the host alone in the dipole's cell, with a search for lower electronic states, in our DFT code (576 atoms): 113 s on one H200.", "r²SCAN relaxation of the host alone in the perfect supercell, with a search for lower electronic states, in our DFT code (576 atoms): 41 s on one H100.", "r²SCAN relaxation of the defect in the perfect supercell, with a search for lower electronic states, in our DFT code, 4 runs (576 atoms): 97 to 126 s each on one H100.", "HSE06 single point of the defect in the perfect supercell, with a search for lower electronic states, in our DFT code, 3 runs (576 atoms): 352 to 444 s each on one H100.", "HSE06 single point of the host alone in the perfect supercell, with a search for lower electronic states, in our DFT code (576 atoms): 87 s on one H200.", "dielectric-dependent r²SCAN hybrid single point of the defect in the perfect supercell, with a search for lower electronic states, in our DFT code (576 atoms): 342 s on one H100.", "dielectric-dependent r²SCAN hybrid single point of the host alone in the perfect supercell, with a search for lower electronic states, in our DFT code (576 atoms): 114 s on one H200."]}